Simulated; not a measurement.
{"material": "amorphous La₅₄Hf₄₆ oxynitride with 33% N", "nominal_atomic_percent": {"Hf": 18.51, "La": 21.73, "N": 19.72, "O": 40.04}, "how_its_cells_were_made": "The learned potential PET-MAD-S 1.6 cooled 6 melts of about 102 atoms (starting temperature 4500 K) at 98 to 99 K/ps, with its pressure corrected to DFT's, to 45% of their starting temperature, and then to 300 K in a few ps. VASP, in r²SCAN+rVV10 without spin, then relaxed each glass's atoms and volume at 0 K. Springs kept the hot anions from pairing. So fast a quench leaves more disorder than a real glass has, and the composition may really crystallise or unmix.", "cell": "Number 5 of 6. One cell's values scatter about the glass's.", "atoms_in_the_cell": {"Hf": 19, "La": 22, "N": 20, "O": 41}, "structure": {"method": "A learned potential's quench, last relaxed in r²SCAN+rVV10 by our DFT code.", "cubic_cell_side_angstrom": 11.675, "positions_angstrom": {"Hf": [[7.38, 10.73, 4.31], [2.34, 1.33, 1.88], [5.97, 3.46, 8.42], [10.15, 5.41, 1.4], [11.5, 0.37, 7.63], [10.45, 5.49, 4.35], [3.8, 5.73, 9.08], [8.22, 7.62, 4.73], [4.31, 4.49, 0.97], [1.83, 3.35, 8.96], [7.57, 5.04, 2.8], [6.52, 1.69, 1.47], [0.23, 6.86, 6.83], [7.04, 5.65, 10.72], [1.14, 3.49, 0.21], [8.65, 11.64, 11.52], [11.34, 3.53, 6.66], [1.76, 1.51, 5.25], [3.88, 7.37, 11.52]], "La": [[2.46, 9.9, 5.0], [2.25, 9.09, 8.84], [4.25, 1.36, 10.61], [4.82, 1.37, 4.3], [0.28, 6.39, 10.24], [10.7, 9.76, 5.1], [8.35, 2.55, 5.05], [9.76, 3.09, 10.02], [4.84, 11.5, 7.57], [8.53, 5.83, 7.57], [6.13, 9.45, 10.28], [8.13, 0.48, 7.86], [5.02, 7.34, 3.22], [5.08, 4.69, 5.5], [5.62, 7.96, 7.04], [9.2, 8.65, 1.52], [2.04, 4.78, 3.79], [4.41, 10.53, 1.61], [9.5, 8.99, 9.03], [10.38, 1.62, 2.56], [0.4, 11.36, 11.14], [1.22, 7.77, 2.0]], "N": [[7.69, 4.23, 9.38], [0.45, 1.66, 1.14], [5.38, 5.52, 7.73], [6.83, 5.99, 4.66], [8.76, 9.35, 3.72], [8.98, 6.62, 3.03], [11.49, 4.15, 8.58], [11.0, 4.37, 11.57], [0.51, 5.18, 5.68], [10.19, 7.22, 5.54], [3.9, 3.32, 8.78], [2.14, 4.79, 10.5], [9.7, 0.52, 9.9], [2.66, 3.42, 1.64], [8.05, 5.43, 0.77], [0.12, 5.62, 2.76], [2.43, 0.41, 3.62], [4.93, 5.58, 10.96], [9.33, 3.94, 3.15], [4.25, 7.78, 9.51]], "O": [[7.61, 7.25, 9.7], [3.66, 6.4, 4.74], [3.21, 3.0, 4.93], [0.93, 8.69, 6.49], [3.81, 9.46, 6.97], [1.17, 2.12, 7.25], [7.89, 7.89, 6.84], [6.88, 10.19, 8.25], [10.53, 6.91, 8.37], [6.55, 0.25, 5.78], [0.53, 9.29, 3.47], [10.83, 7.23, 0.68], [1.9, 6.63, 8.29], [6.44, 0.09, 0.05], [6.37, 11.51, 2.83], [10.02, 10.67, 7.34], [3.3, 6.32, 1.58], [5.6, 2.99, 0.26], [4.49, 1.26, 1.86], [6.68, 2.7, 3.28], [10.03, 1.86, 7.21], [3.39, 9.04, 2.99], [6.15, 1.48, 8.95], [0.14, 2.54, 4.61], [1.59, 2.06, 10.39], [9.56, 4.32, 6.0], [2.07, 8.19, 11.46], [1.12, 11.34, 8.89], [8.32, 9.66, 11.15], [3.43, 0.45, 5.99], [5.26, 8.48, 0.73], [9.03, 0.36, 4.44], [6.55, 3.04, 6.55], [5.44, 4.99, 2.49], [0.61, 11.52, 5.88], [8.49, 1.71, 0.94], [11.53, 9.09, 9.96], [2.64, 11.58, 0.47], [6.27, 8.98, 4.74], [10.11, 11.05, 1.05], [4.24, 10.88, 9.76]]}}, "density": {"method": "The volume that VASP's r²SCAN+rVV10 gave after the learned potential's quench.", "known_error": "It was 4% from the measured density (root mean square) in 45 oxide glasses and dense films.", "g_per_cm3": 7.7}, "thermal_conductivity": {"method": "Calculated by the harmonic theory of Allen and Feldman, in r²SCAN+rVV10 without spin, by our plane-wave PAW DFT code. That relaxed the cell's atoms again at its volume, to 0.003 eV/Å, and found its force constants by perturbation theory, at 500 eV and Γ. They were interpolated to 4×4×4 wavevectors, with the long-ranged forces of the Born charges. A mode's diffusivity sums its couplings to the others by the heat flux, and we gave that sum's delta function a Gaussian's standard deviation of 0.86 meV, which is four spacings of the lower half of the modes. The modes have Bose–Einstein statistics, and the structure is frozen at every temperature. Anharmonicity, the long free paths of sound waves, any electrons' heat and a film's interfaces are left out.", "known_error": "It usually reads low, and it failed its check on films. For about 55 bulk oxide glasses at room temperature, it gave a median 0.8 of the measured value, and 0.65 to 1.1 for eight in ten. About a quarter of those were measured as diffusivities, which we multiplied by our own heat capacities. For 19 oxide and nitride films the median was 0.8 too, but that range was 0.5 to 1.6, and it predicted the changes between one laboratory's films no better than assuming none. In–Zn and In–Ga–Zn oxides read 0.45 to 0.75, and no oxide of Hf or Zr could be checked. Other temperatures are nearly unchecked, and the cold values can be much lower still, as Si₃N₄'s was at 100 K.", "at_300_k_w_per_m_k": 0.741, "along_x_y_and_z_at_300_k_w_per_m_k": [0.764, 0.716, 0.742], "by_temperature_w_per_m_k": {"100 K": 0.42, "150 K": 0.547, "200 K": 0.636, "250 K": 0.698, "300 K": 0.741, "400 K": 0.792, "500 K": 0.82, "600 K": 0.836}}, "dielectric_response": {"method": "Perturbation theory in r²SCAN+rVV10 by our DFT code, on a shifted 2×2×2 mesh, with the ions' part from the harmonic modes at Γ. One soft mode can dominate that part in a cell.", "known_error": "These weren't themselves checked against measurements. In 356 oxide cells both constants were a median 2% above those of a method in VASP, whose static constant erred by about 25% against measured oxides. That one was 1.6 to 1.8 times too high for five of nine films with much La or Zr, and only 0.4 to 0.6 of the four highest measured constants, those of Nb₂O₅, SrTa₂O₆, LaLuO₃ and a bismuth borate.", "electronic_dielectric_constant": 5.2, "static_dielectric_constant": 29.8, "mean_born_charges_e": {"Hf": 4.35, "La": 4.19, "N": -3.24, "O": -2.69}}, "run_times": ["r²SCAN+rVV10 relaxation, perturbation theory with a field and Allen–Feldman sums in our DFT code (102 atoms): 1,020 s on 16 vCPUs (AMD EPYC)."]}